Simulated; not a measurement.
{"formula": "LaAgAs2", "space_group": "Pbcm", "property": "electric field gradients and quadrupole couplings", "method": {"name": "r²SCAN", "program": "dft", "known_error": "In our tests on 74 crystals, 83 quadrupole couplings of various elements lay typically 10% from the measured ones, and within 25% four times in five, though small ones can be far off."}, "notes": ["The gradients are for atoms at rest. Vzz is the tensor's principal value of largest size. A coupling is the size of eQVzz/h, for the isotope's tabulated quadrupole moment Q (Stone, IAEA, INDC(NDS)-0833, 2021). A site's number counts its element's sites in the structure's order."], "caution": "Some of these results are doubtful; see the notes after them.", "structure": {"cell": {"a": 5.866, "b": 21.521, "c": 5.836}, "sites": [["La", "4d", 0.013, 0.114, 0.25], ["La", "4d", 0.4854, 0.8804, 0.25], ["Ag", "4c", 0.2634, 0.25, 0], ["Ag", "4c", 0.7672, 0.25, 0], ["As", "4d", 0.0148, 0.3362, 0.25], ["As", "4d", 0.4856, 0.6649, 0.25], ["As", "8e", 0.2871, 0.0015, 0.5353]], "relaxed_in": "r²SCAN", "starting_structure": "a calculated one from the Materials Project"}, "values": {"sites": {"La1": {"Vzz_1e21_V_per_m2": 6.47, "asymmetry": 0.14, "isotope": "139La", "quadrupole_coupling_size_MHz": 32.2, "highest_NQR_line_MHz": 6.89}, "La2": {"Vzz_1e21_V_per_m2": 6.28, "asymmetry": 0.01, "isotope": "139La", "quadrupole_coupling_size_MHz": 31.3, "highest_NQR_line_MHz": 6.71}, "Ag1": {"Vzz_1e21_V_per_m2": -0.61, "asymmetry": 0.01}, "Ag2": {"Vzz_1e21_V_per_m2": -0.52, "asymmetry": 0.36}, "As1": {"Vzz_1e21_V_per_m2": 11.5, "asymmetry": 0.11, "Vzz_axis": "along b", "isotope": "75As", "quadrupole_coupling_size_MHz": 86.2, "highest_NQR_line_MHz": 43.2}, "As2": {"Vzz_1e21_V_per_m2": 11.3, "asymmetry": 0.24, "Vzz_axis": "along b", "isotope": "75As", "quadrupole_coupling_size_MHz": 85.2, "highest_NQR_line_MHz": 43.0}, "As3": {"Vzz_1e21_V_per_m2": -31.2, "asymmetry": 0.3, "Vzz_axis": "along b", "isotope": "75As", "quadrupole_coupling_size_MHz": 235, "highest_NQR_line_MHz": 119}}}, "ground_state": {"method": "r²SCAN", "program": "dft", "energy_above_hull_meV_per_atom": 0, "magnetic_order": "none"}, "notes_on_the_results": {"notes": ["By Löwdin's projections, As1's p orbital along the axis of Vzz holds 1.31 electrons, and the two across it 1.36 each on average; As2's p orbital along the axis of Vzz holds 1.30 electrons, and the two across it 1.36 each on average; As3's p orbital along the axis of Vzz holds 1.46 electrons, and the two across it 1.00 each on average. These counts move charge from anions to cations, so they compare only between sites with like neighbours, and to about 0.03 electron. In our tests such counts followed large changes of a gradient, but not always those of about 10%.", "At La1, La2, Ag1 and Ag2, a coarser mesh of k-points may change the gradient by up to a quarter, or by 0.04 × 10²¹ V/m² where it is small."]}, "run_times": {"this_property": ["r²SCAN single point with electric field gradients, 2 runs (32 atoms): 33 s (72 k-points) and 47 s (140 k-points) on 16 vCPUs (AMD EPYC).", "r²SCAN single point (32 atoms, 140 k-points): 75 s on 16 vCPUs (AMD EPYC).", "Together these used 41 vCPU-minutes."]}}